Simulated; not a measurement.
{"formula": "Rb2Ba6Sb5HO", "space_group": "I4/mcm", "property": "Bader charges", "method": {"name": "r²SCAN+rVV10, with Bader's analysis of the density", "program": "our DFT code", "known_error": "In our tests on over 100 crystals, our DFT code's and VASP's mean charges of an element differed by 0.01 e in the median, and by about 0.3 e at most, in perchlorates, where our DFT code's match a calculation with all the electrons."}, "notes": ["Sites are numbered by element in the order of the structure's list, and are given only where an element's atoms differ by 0.05 e or more.", "A Bader charge is not an oxidation state: in a salt it's usually smaller, and in an alloy it also counts how the atoms share the space.", "Our own script averages the atoms' charges, and gives any maximum of the density on a bond between two like atoms of a non-metal or metalloid to those atoms.", "The values leave out spin–orbit coupling.", "The remaining notes are on the crystal's structure and ground state.", "Without spin–orbit coupling, a narrow gap in r²SCAN+rVV10 of a compound of Sb, Te, Hg or Tl can be too wide as well as too narrow."], "structure": {"cell": {"a": 8.822, "c": 28.066}, "sites": [["Rb", "8h", 0.1677, 0.6677, 0], ["Ba", "8f", 0, 0, 0.0932], ["Ba", "16l", 0.1586, 0.6586, 0.194], ["Sb", "4a", 0, 0, 0.25], ["Sb", "16l", 0.116, 0.616, 0.3974], ["O", "4b", 0, 0.5, 0.25], ["H", "4c", 0, 0, 0]], "relaxed_in": "r²SCAN+rVV10", "starting_structure": "a calculated one from the Materials Project"}, "values": {"mean_charges_e": {"Rb": 0.74, "Ba": 1.31, "Sb": -1.42, "O": -1.45, "H": -0.75}, "charges_of_unlike_sites_e": {"Sb1": -1.91, "Sb2": -1.3}, "mean_basin_volumes_Å3": {"Rb": 30.4, "Ba": 30.4, "Sb": 53.1, "O": 18.9, "H": 18.4}}, "ground_state": {"method": "r²SCAN+rVV10", "program": "our DFT code", "energy_above_hull_meV_per_atom": 16, "magnetic_order": "none"}, "run_times": {"this_property": ["Our DFT code, r²SCAN+rVV10 single point with Bader charges (30 atoms, 36 k-points): 29 s on 16 vCPUs (AMD EPYC)."]}}